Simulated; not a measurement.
{"formula": "Ag5PTe2Se4", "space_group": "Amm2", "property": "orbital make-up of the electronic states", "method": {"name": "r²SCAN+rVV10, with Löwdin's projections of the states", "program": "our DFT code", "known_error": "In our tests on 61 crystals, our DFT code and VASP agreed within 0.05 eV on a centre and 1 point on a share nine times in ten, but another choice of orbitals often changes a share by 10 to 60% of itself, and typically moves a centre by 0.1 eV, or by 0.3 for an early metal's d and 0.7 for a metal's p."}, "notes": ["Our DFT code projects the states on free atoms' orbitals, made orthogonal by Löwdin's method, and our own script averages over energy, so counts and shares are approximate.", "A shell's centre is the mean energy of the middle 80% of its filled states, over all its element's atoms, and its marks are the means around their 10% and 90% points. Its count includes its share of the bonds, so a formally empty shell has one too.", "Energies are from the Fermi level, and states are counted down to −12 eV, or −17 for P 3p, Te 5s, Te 5p and Se 4p. A shell may have gaps between its marks, so its centre is a mean and needn't be a level. Weight in a distant band can pull a mark far out, and the centre too.", "Densities of states are of both spins, and are converged to about 5%, except beside narrow peaks and in dips. Those at the Fermi level are averaged over about 0.1 eV, so beside a steep edge they take in its tail.", "The rest of the states lies in shells that aren't named, such as most elements' outer s, or in no orbital, as between the atoms. Most metals' empty p shells aren't projected on, so their neighbours' counts and shares take in part of that weight.", "These states are calculated without spin–orbit coupling, which would split Se 4p and Te 5p."], "values": {"filled_shells": {"Ag 4d": {"electrons_per_atom": 9.8, "centre_eV": -4.25, "lower_mark_eV": -5.2, "upper_mark_eV": -2.7}, "P 3p": {"electrons_per_atom": 3.0, "centre_eV": null, "lower_mark_eV": null, "upper_mark_eV": -3.4}, "Te 5s": {"electrons_per_atom": 1.9, "centre_eV": -11.58, "lower_mark_eV": -12.6, "upper_mark_eV": -6.7}, "Te 5p": {"electrons_per_atom": 4.5, "centre_eV": -3.1, "lower_mark_eV": -5.7, "upper_mark_eV": -0.7}, "Se 4p": {"electrons_per_atom": 4.6, "centre_eV": -3.71, "lower_mark_eV": -6.8, "upper_mark_eV": -1.2}}, "states_at_the_fermi_level_per_eV_per_atom": 0.17, "mean_states_per_eV_per_atom_in_ranges_from_the_fermi_level": {"−1.5 to 0 eV": 0.42, "−0.3 to 0 eV": 0.16, "0 to 0.3 eV": 0.12, "0 to 1.5 eV": 0.22}, "shares_at_the_fermi_level_percent": {"Te 5p": 58, "Se 4p": 16, "Ag 4d": 14, "Te 5s": 3, "P 3p": 1, "the rest": 8}, "states_at_the_fermi_level_per_eV_per_atom_of_its_element": {"Ag 4d": 0.057, "P 3p": 0.02, "Te 5s": 0.025, "Te 5p": 0.58, "Se 4p": 0.079}}, "structure": {"cell": {"a": 8.172, "b": 11.865, "c": 6.083}, "sites": [["Ag", "2a", 0, 0, 0], ["Ag", "8f", 0.283, 0.1924, 0.523], ["P", "2b", 0.5, 0, 0.0997], ["Te", "4d", 0, 0.2092, 0.8005], ["Se", "4c", 0.2719, 0, 0.2991], ["Se", "4e", 0.5, 0.1522, 0.8778]], "relaxed_in": "r²SCAN+rVV10", "starting_structure": "a calculated one from the Alexandria database"}, "ground_state": {"method": "r²SCAN+rVV10", "program": "our DFT code", "energy_above_hull_meV_per_atom": 60, "magnetic_order": "none"}, "notes_on_the_results": {"notes": ["Part of P 3p lies far down, among the s bands, which pull its lower mark down to −14.2 eV, and can pull its centre too, which comes out at −7.42 eV, so neither is given as a value.", "Within 1.5 eV of the Fermi level the density of states, per eV and atom and averaged over about 0.1 eV, is highest (0.71) at −1.30 eV. Within 1.5 eV of the Fermi level it is lowest (0.024) at the upper end of that range."]}, "run_times": {"this_property": ["Our DFT code, r²SCAN+rVV10 single point with density of states (12 atoms, 245 k-points, 1,152-point k-mesh for the density of states): 84 s on 16 vCPUs (AMD EPYC)."]}}